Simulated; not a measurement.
{"formula": "Ca2LaIrO6", "space_group": "P2_1/c", "property": "band gap", "method": {"name": "HSE06, without phonons or spin–orbit coupling", "program": "dft", "known_error": "In our one test on a magnet of a 4d or 5d metal HSE06's gap was about 2 eV wider than the measured one, and in 44 magnetic insulators of 3d metals it missed by 0.7 eV on average."}, "notes": ["The least direct gap is taken within one spin.", "HSE06's band edges were sought on its k-mesh, at points where the ground state's bands lie at or near their edges, and where its own levels pointed to a narrower gap. So a place that symmetry doesn't fix is usually taken from those bands, and is only rough.", "HSE06 with spin–orbit coupling isn't set up here for magnets.", "Spin–orbit coupling, which is left out, may change this gap.", "Coordinates of k are in the reciprocal axes of the conventional cell.", "The remaining notes are on the crystal's structure and ground state.", "Without a U, r²SCAN can turn an insulating oxide or halide with moments into a metal.", "The magnetic orders were compared without spin–orbit coupling, which is strong on Ir, and can change which is lowest.", "r²SCAN can give a metal moments that are too large, or that the real one lacks, and can choose the wrong order."], "caution": "Some of these results are doubtful; see the notes after them.", "values": {"band_gap_eV": 1.24, "gap_type": "indirect", "valence_top_at": "zone-boundary point k = (0.5, 0, −1)", "conduction_bottom_at": "Γ", "least_direct_gap_eV": 1.47, "least_direct_gap_at": "near k = (0, 0, 0.33)", "band_gap_with_spin_orbit_eV": null}, "structure": {"cell": {"a": 5.609, "b": 5.961, "c": 9.98, "beta": 124.78}, "sites": [["Ca", "4e", 0.244, 0.0519, 0.7341], ["La", "2a", 0, 0, 0], ["Ir", "2d", 0.5, 0, 0.5], ["O", "4e", 0.1558, 0.0732, 0.2744], ["O", "4e", 0.2511, 0.6705, 0.0464], ["O", "4e", 0.4235, 0.2302, 0.0785]], "relaxed_in": "r²SCAN", "starting_structure": "a guess, made by putting other elements into a known structure and scaling its cell"}, "ground_state": {"method": "r²SCAN", "program": "dft", "energy_above_hull_meV_per_atom": 91, "band_gap_eV": 0.0, "band_gap_with_spin_orbit_eV": 0.0, "magnetic_order": "ferromagnetic", "kind_of_order_is_decided_in_this_method": false}, "notes_on_the_results": {"notes": ["Both edges belong to the minority spin.", "HSE06 can hold up moments and open a false gap in a compound of a 4d or 5d metal that is really a metal, as many ruthenates and molybdates are.", "The structure was relaxed as a metal's, since r²SCAN leaves it no gap.", "The remaining notes are on the crystal's structure and ground state.", "The crystal's relaxation moved far from the starting structure.", "The magnetic order is undecided, since the lowest states are too close to rank with confidence.", "The gap depends on the order: in r²SCAN and on the same k-points, another state, with opposed spins and no net moment, has a gap of 0.41 eV.", "Spin–orbit coupling takes the ground state's density of states at the Fermi level from 0.06 to 0.11 per eV per atom.", "By the formula's charges, its Ir has four 5d electrons, and in an octahedron spin–orbit coupling usually leaves such an ion with no moment (J = 0). So the real crystal may well have no moments on Ir, and no order of them. In our tests K₂OsBr₆ and Ba₂YIrO₆ kept their moments even with the coupling, though both are really non-magnetic (Warzanowski et al., doi:10.1103/PhysRevB.108.125120, 2023; and Hammerath et al., arXiv:1707.06027, 2017)."]}, "run_times": {"this_property": ["HSE06 single point with band energies (20 atoms, 60 k-points, bands at 9 k-points, spin-polarised): 2.3 min on 16 vCPUs (AMD EPYC)."]}}